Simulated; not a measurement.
{"formula": "SrCd2CoF8", "space_group": "P2/m", "property": "relaxed structure and formation energy", "method": {"name": "r²SCAN+U (U = 2.3 eV on Co)", "program": "dft", "known_error": "On oxides and halides with a U in our tests, it missed measured formation enthalpies by 0.03 eV per atom and volumes by 1% on average. Its competing phases and elements may have used any of our builds. Put on one zero, their energies agreed within 0.13 meV per atom in nine of ten, but about one magnetic run in fifty ended in another state."}, "notes": ["The hull is built from a list of measured and predicted phases of these elements, in the same method. Most of those were relaxed by a learned potential and then loosely by DFT, which in a few left the potential's cell as it was.", "The energies of the metals with a U, and of O₂, F₂ and Cl₂, each have a shift that is fitted to measured formation enthalpies.", "In our tests on fluorides of Cr and Co, the method favoured the metal's higher valence by about 0.2 eV per metal atom, which bears on the energy above the hull.", "A label such as F1 counts that element's sites, in the structure's order.", "The formation energy is relative to fcc Sr (ferromagnetic in r²SCAN, unlike the real metal; the moments lower that metal by about 8 meV per Sr atom), hcp Cd, Co's fitted energy and F₂'s fitted energy.", "Our list of phases has no other structure of this formula, so none was compared.", "Its gap is called direct or indirect in the zone of the magnetic cell, which is twice as large as the crystal's primitive cell and folds its bands.", "In our tests on five chlorides and bromides, the gap in r²SCAN with a U was up to 1.5 eV too narrow. We have tested no fluoride, whose gap may be several eV too narrow.", "r²SCAN+U can choose the wrong magnetic order, or give one to a crystal that really has none."], "caution": "Some of these results are doubtful; see the notes after them.", "structure": {"cell": {"a": 3.889, "b": 7.501, "c": 5.389, "beta": 91.51}, "sites": [["Sr", "1a", 0, 0, 0], ["Cd", "2l", 0.5, 0.2651, 0.5], ["Co", "1b", 0, 0.5, 0], ["F", "2m", 0.495, 0, 0.7328], ["F", "2n", 0.48, 0.5, 0.2306], ["F", "4o", 0.0117, 0.2761, 0.752]], "relaxed_in": "r²SCAN+U (U = 2.3 eV on Co)", "before_relaxation": {"source": "a calculated one from the Alexandria database", "space_group": "P2/m", "cell": {"a": 4.005, "b": 7.574, "c": 5.462, "beta": 92.9}, "sites": [["Sr", "1a", 0, 0, 0], ["Cd", "2l", 0.5, 0.2647, 0.5], ["Co", "1b", 0, 0.5, 0], ["F", "2m", 0.4938, 0, 0.7356], ["F", "2n", 0.4537, 0.5, 0.2311], ["F", "4o", 0.0281, 0.2765, 0.7539]]}}, "values": {"formation_energy_eV_per_atom": -2.86, "energy_above_hull_meV_per_atom": 50, "band_gap_eV": 3.5, "gap_is_direct": false, "least_direct_gap_eV": 3.54, "density_g_per_cm3": 5.53, "volume_Å3_per_atom": 13.1, "magnetic_order": "antiferromagnetic", "kind_of_order_is_decided_in_this_method": true, "net_moment_μB_per_formula_unit": 0.0, "dimensions_of_bonding": 3, "is_polar": false, "nearest_neighbours_Å": {"Co–F": 2.15, "Cd–F": 2.28, "Sr–F": 2.4}, "neighbours": {"Sr": "8 F (2 at 2.40, 2 at 2.43 and 4 at 2.47 Å) [SrF₈ cube]", "Cd": "8 F at 2.28 to 2.38 Å [CdF₈ cube]", "Co": "8 F (4 at 2.15, 2 at 2.22 and 2 at 2.40 Å) [CoF₈ cube]", "F1": "2 Cd at 2.35 Å and 2 Sr at 2.40 and 2.43 Å", "F2": "2 Co at 2.22 and 2.40 Å and 2 Cd at 2.28 Å", "F3": "1 Co at 2.15 Å, 2 Cd at 2.37 and 2.38 Å and 1 Sr at 2.47 Å"}, "shortest_distances_of_other_pairs_Å": {"Cd–Cd": 3.52, "Cd–Co": 3.72, "Sr–Co": 3.75, "Sr–Cd": 3.84, "Sr–Sr": 3.89, "Co–Co": 3.89}, "lowest_mixture_of_other_formulas": [{"formula": "CdF2", "space_group": "Fm-3m", "share_of_atoms": 0.5, "formation_energy_eV_per_atom": -2.509, "structure_is_from": "the Materials Project"}, {"formula": "CoF2", "space_group": "P4_2/mnm", "share_of_atoms": 0.25, "formation_energy_eV_per_atom": -2.363, "structure_is_from": "the Materials Project"}, {"formula": "SrF2", "space_group": "Fm-3m", "share_of_atoms": 0.25, "formation_energy_eV_per_atom": -4.254, "structure_is_from": "the Materials Project"}], "energy_above_that_mixture_meV_per_atom": 50}, "notes_on_the_results": {"notes": ["DFT reaches this structure both by itself and after a learned potential has taken the relaxation's first steps. No distortion of lower symmetry was looked for, except any that an order of spins or orbitals brings, so the crystal may be unstable against one.", "Through its 8 F, Sr shares edges with 2 Sr, 8 Cd and 2 Co. Through its 8 F, Cd shares edges with 4 Sr, 4 Cd and 4 Co. Through its 8 F, Co shares edges with 2 Sr, 8 Cd and 2 Co.", "Occupations of the d shells' natural orbitals, out of 1 for each spin, with U = 2.3 eV on Co: Co, majority 1.00 × 5 and minority 1.00 × 2, 0.07, 0.06, 0.04.", "The electrons with a U may settle in several states, and this is the lowest that a search found in this cell."]}, "run_times": {"relaxation_and_ground_state": ["The learned potential PET-OMat, first guess at the structure, which DFT may not use (12 atoms): 10 s on 4 vCPUs (Intel Xeon).", "r²SCAN+U single point, 15 runs: from 10 s (12 atoms, 60 k-points, light settings) to 80 s (12 atoms, 80 k-points, spin-polarised, light settings) on 4 vCPUs (Intel Xeon), summing to 5.8 min.", "r²SCAN+U single point, 6 runs (24 atoms, spin-polarised, light settings): from 9 s to 29 s (both of those: 36 k-points) on 16 vCPUs (Intel Xeon), summing to 92 s.", "r²SCAN+U search for the lowest filling of the orbitals, 3 runs (spin-polarised, light settings): from 49 s (24 atoms, 12 k-points) to 2.9 min (12 atoms, 16 k-points) on 4 vCPUs (Intel Xeon), summing to 4.5 min.", "r²SCAN+U relaxation, 6 runs (spin-polarised): from 10 s (12 atoms, 60 k-points, 2 steps) to 43 s (24 atoms, 128 k-points, 2 steps) on 16 vCPUs (Intel Xeon), summing to 3.0 min.", "r²SCAN+U single point with band energies, 2 runs (24 atoms, 128 k-points, spin-polarised): 45 s (bands at 21 k-points) and 68 s (bands at 84 k-points) on 16 vCPUs (Intel Xeon).", "Together these used 2.4 vCPU-hours."]}}